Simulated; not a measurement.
{"formula": "Ca2Pd3Al9", "space_group": "C2/c", "property": "relaxed structure and formation energy", "method": {"name": "r²SCAN", "program": "dft", "known_error": "On alloys and other crystals with few anions or none in our tests, it missed measured formation enthalpies by 0.05 eV per atom and volumes by 1.5% on average. Its competing phases and elements may have used any of our builds. Put on one zero, their energies agreed within 0.13 meV per atom in nine of ten, but about one magnetic run in fifty ended in another state."}, "notes": ["A learned potential took the relaxation's first steps, and DFT finished it. No distortion of lower symmetry was looked for, except any that an order of spins or orbitals brings, so the crystal may be unstable against one.", "The hull is built from a list of measured and predicted phases of these elements, in the same method. Most of those were relaxed by a learned potential and then loosely by DFT, which in a few left the potential's cell as it was.", "In our tests the cohesive energies of 22 transition metals missed by 0.4 eV per atom on average, and a compound carries its elements' errors in proportion.", "The states at the Fermi level are averaged over about 0.1 eV.", "A label such as Pd1 counts that element's sites, in the structure's order.", "The formation energy is relative to fcc Ca, fcc Pd (ferromagnetic in r²SCAN, unlike the real metal; the moments lower that metal by about 10 meV per Pd atom) and fcc Al."], "values": {"formation_energy_eV_per_atom": -0.659, "energy_above_hull_meV_per_atom": 0, "cohesive_energy_eV_per_atom": 4.14, "band_gap_eV": 0.0, "states_at_fermi_level_per_eV_per_atom": 0.17, "unenhanced_sommerfeld_coefficient_mJ_per_K2_per_mol_of_atoms": 0.39, "density_g_per_cm3": 4.45, "volume_Å3_per_atom": 17.13, "magnetic_order": "none", "dimensions_of_bonding": 3, "is_polar": false, "nearest_neighbours_Å": {"Pd–Al": 2.57, "Ca–Al": 3.04}, "neighbours": {"Ca": "11 Al at 3.04 to 3.18 Å and 6 Pd at 3.43 to 3.50 Å", "Pd1 and Pd2": "8 Al at 2.57 to 2.65 Å and 4 Ca at 3.43 to 3.50 Å", "Al1 and Al3": "2 Pd at 2.57 to 2.60 Å, 6 Al at 2.70 to 2.90 Å and 2 Ca at 3.12 to 3.18 Å", "Al2": "3 Pd (1 at 2.59, 1 at 2.64 and 1 at 2.65 Å), 6 Al (5 at 2.78 to 2.95 and 1 at 3.31 Å) and 3 Ca (2 at 3.06 and 1 at 3.09 Å)", "Al4": "3 Pd (1 at 2.60, 1 at 2.64 and 1 at 2.65 Å), 5 Al at 2.75 to 2.90 Å and 2 Ca at 3.14 Å", "Al5": "3 Pd (1 at 2.61, 1 at 2.62 and 1 at 2.63 Å), 5 Al at 2.76 to 2.92 Å and 3 Ca (1 at 3.04, 1 at 3.05 and 1 at 3.07 Å)"}, "lowest_mixture_of_other_formulas": [{"formula": "Pd2Al3", "space_group": "P-3m1", "share_of_atoms": 0.5, "formation_energy_eV_per_atom": -0.804, "structure_is_from": "the Materials Project"}, {"formula": "CaAl2", "space_group": "Fd-3m", "share_of_atoms": 0.386, "formation_energy_eV_per_atom": -0.363, "structure_is_from": "the Materials Project"}, {"formula": "CaPdAl6", "space_group": "P4/mmm", "share_of_atoms": 0.114, "formation_energy_eV_per_atom": -0.41, "structure_is_from": "Alexandria"}], "energy_above_that_mixture_meV_per_atom": -70}, "structure": {"cell": {"a": 13.26, "b": 7.611, "c": 10.486, "beta": 114.97}, "sites": [["Ca", "8f", 0.1686, 0.0832, 0.2494], ["Pd", "4c", 0.25, 0.25, 0], ["Pd", "8f", 0.0856, 0.2429, 0.5005], ["Al", "4e", 0, 0.3747, 0.25], ["Al", "8f", 0.0585, 0.0843, 0.9241], ["Al", "8f", 0.102, 0.3184, 0.7477], ["Al", "8f", 0.1011, 0.4157, 0.0547], ["Al", "8f", 0.2245, 0.4173, 0.4272]], "relaxed_in": "r²SCAN", "before_relaxation": {"source": "a calculated one from the Alexandria database", "space_group": "C2/c", "cell": {"a": 13.318, "b": 7.656, "c": 10.555, "beta": 114.91}, "sites": [["Ca", "8f", 0.1682, 0.0834, 0.2496], ["Pd", "4c", 0.25, 0.25, 0], ["Pd", "8f", 0.0853, 0.2438, 0.5003], ["Al", "4e", 0, 0.3754, 0.25], ["Al", "8f", 0.0585, 0.084, 0.9243], ["Al", "8f", 0.1024, 0.3169, 0.7481], ["Al", "8f", 0.1025, 0.4158, 0.0581], ["Al", "8f", 0.2245, 0.417, 0.4261]]}}, "notes_on_the_results": {"notes": ["Another structure of this formula, one built by analogy with a form of Ca₂Pt₃Al₉, in space group Cmcm, is level with the crystal, and has nearly the same volume.", "No moments survive from a start with parallel spins."]}, "run_times": {"relaxation_and_ground_state": ["The learned potential PET-MAD, first guess at the structure, which DFT may not use (28 atoms): 16 s on 4 vCPUs (AMD EPYC).", "r²SCAN single point (28 atoms, 18 k-points, spin-polarised): 27 s on 4 vCPUs (AMD EPYC).", "r²SCAN single point, 3 runs (28 atoms): from 7 s (72 k-points, light settings) to 22 s (192 k-points) on 16 vCPUs (AMD EPYC), summing to 46 s.", "r²SCAN relaxation (28 atoms, 100 k-points, 4 steps): 21 s on 16 vCPUs (AMD EPYC).", "r²SCAN single point with band energies (28 atoms, 100 k-points, bands at 154 k-points): 29 s on 16 vCPUs (AMD EPYC).", "Together these used 28 vCPU-minutes."]}}